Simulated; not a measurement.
{"formula": "Cu2ZnSnS4", "space_group": "I-4", "property": "relaxed structure and ground state", "method": {"name": "r²SCAN", "program": "dft", "spin_orbit_shift_from": {"band gap": "r²SCAN+SOC", "formation energy": "r²SCAN+SOC"}, "in_general": "The crystal is relaxed with density functional theory in a plane-wave PAW code, using r²SCAN, a meta-GGA functional, with spin. DFT starts from a learned potential's guess (PET-MAD or PET-OMat) where that lies near the starting structure, and from the starting structure too where the guess goes far. A few collinear magnetic orders are tried wherever a moment survives, and the relaxation keeps the starting symmetry unless such an order lowers it. All this is at 0 K, for perfectly ordered crystals, without zero-point energy, spin–orbit coupling, a Hubbard U or long-range dispersion forces."}, "structure": {"cell": {"a": 5.414, "c": 10.823}, "sites": [["Cu", "2a", 0, 0, 0], ["Cu", "2c", 0, 0.5, 0.25], ["Zn", "2b", 0, 0, 0.5], ["Sn", "2d", 0, 0.5, 0.75], ["S", "8g", 0.2422, 0.2642, 0.3791]], "relaxed_in": "r²SCAN", "starting_structure": "a measured one from the Crystallography Open Database", "before_relaxation": {"space_group": "I-4", "cell": {"a": 5.434, "c": 10.85}, "sites": [["Cu", "2a", 0, 0, 0], ["Cu", "2c", 0, 0.5, 0.25], ["Zn", "2b", 0, 0, 0.5], ["Sn", "2d", 0, 0.5, 0.75], ["S", "8g", 0.2434, 0.2562, 0.3782]]}}, "values": {"volume_Å3_per_atom": 19.83, "density_g_per_cm3": 4.6, "formation_energy_eV_per_atom": -0.574, "cohesive_energy_eV_per_atom": 3.62, "band_gap_eV": 0.48, "least_direct_gap_eV": 0.48, "formation_energy_with_spin_orbit_eV_per_atom": -0.572, "band_gap_with_spin_orbit_eV": 0.47, "magnetic_order": "none"}, "measured": ["Measured at 293 K: a = 5.434 Å and c = 10.850 Å (Choubrac et al., Inorganic Chemistry, 2012; COD 4328658). The relaxed volume is 1.0% smaller. In the measured cell, the relaxed fractional coordinates put every atom within 0.05 Å of its measured place."], "notes_on_the_results": {"notes": ["Relaxed Cu₂ZnSnS₄: space group I-4, 8 atoms in the primitive cell, 19.83 Å³ per atom, 4.60 g/cm³", "Neighbours: Cu1 has 4 S at 2.30 Å [CuS₄ tetrahedron]. Cu2 has 4 S at 2.30 Å [CuS₄ tetrahedron, angles 105 to 112°]. Zn has 4 S at 2.34 Å [ZnS₄ tetrahedron]. Sn has 4 S at 2.44 Å [SnS₄ tetrahedron]. S has 2 Cu at 2.30 Å, 1 Zn at 2.34 Å and 1 Sn at 2.44 Å. The shortest Cu–Cu distance is 3.83 Å, Cu–Zn 3.83 Å, Cu–Sn 3.83 Å and Zn–Sn 3.83 Å.", "Formation energy: −0.574 eV per atom, from fcc Cu (space group Fm-3m), hcp Zn (space group P6_3/mmc), grey Sn (space group Fd-3m) and orthorhombic S₈ (space group Fddd).", "Magnetism: no moments survive from a start with parallel spins.", "Band gap (r²SCAN): 0.48 eV, direct, at Γ.", "Band gap in r²SCAN, with spin–orbit coupling: 0.47 eV, against 0.48 eV without it. With it the gap is direct, or nearly so.", "In r²SCAN the coupling raises the formation energy by 0.002 eV per atom, to −0.572."]}, "run_times": {"this_calculation": ["r²SCAN single point, 4 runs (8 atoms): from 7 s (75 k-points, spin-polarised) to 12 s (245 k-points) on 4 vCPUs, summing to 35 s.", "r²SCAN relaxation (8 atoms, 128 k-points, 4 steps): 16 s on 4 vCPUs (Intel Xeon Platinum 8488C).", "r²SCAN single point with band energies, 2 runs (8 atoms, 128 k-points): 10 s (bands at 3 k-points) and 25 s (bands at 126 k-points) on 4 vCPUs (AMD EPYC).", "r²SCAN+SOC single point with band energies (8 atoms, 75 k-points, bands at 8 k-points): 20 s on 4 vCPUs (AMD EPYC).", "Together these used 7.1 vCPU-minutes."]}}